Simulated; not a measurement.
{"step": "SiH2Cl2* → SiHCl2* + H*", "covered_by": "PF3*, 7 in the cell, or 4.4 a nm²", "face": "MnP-type RhSi(011)", "about": "Part of a network of reactions for the thermal atomic layer deposition of RhSi on itself. The slab was cut from the crystal at rev-vdW-DF2's lattice (a = 5.570, b = 3.107, c = 6.393 Å), and is 7.0 Å thick, with its lowest 50% of atoms held and Si outermost. In rev-vdW-DF2 it had the lowest surface energy of 38 endings of 9 low-index faces that aren't polar, each in its smallest cell, at chemical potentials midway between those of the film's equilibria with its two neighbouring solids. In rev-vdW-DF2's tests of this slab with Cl, CO and an adatom, a finer k-mesh than the energies' moved an energy of adsorption by up to 0.02 eV (1.2%), and more held layers by 0.05 eV (3.8%), where the percentages are of those energies' mean size. The film is taken to be this form of the crystal, though it may grow in another, or be amorphous.", "method": "Plane-wave PAW DFT in our DFT code. rev-vdW-DF2 made the structures and vibrations, from starts that learned potentials proposed, and r²SCAN+rVV10, optB88-vdW and RPBE are single points on those structures. optB88-vdW is close kin to rev-vdW-DF2, so their agreement shows little. RPBE has no dispersion, so it binds large fragments too weakly, to the slab and to each other. A star marks what is adsorbed. Energies are electronic, with no zero-point energy unless they say so. PET-MAD ran with D3 dispersion. The slab is Rh48Si48, with its lowest 48 atoms held, in a cell of 1.58 nm² by 25 Å, with a dipole correction. Its k-mesh is 2×2 shifted for structures and 2×2 shifted for energies, which are extrapolated from a Gaussian smearing of 0.2 eV. Each energy had a search for lower electronic states. rev-vdW-DF2's also tested for a magnet, and the other methods have spin only where it found one. In a bond or a structure the slab's atoms are marked (s) and the layer's (l), and z is from the slab's highest atom under the layer alone. Atoms count as bonded within 1.22 times the sum of their covalent radii plus 0.1 Å, and hollows of different stacking aren't told apart. Wavenumbers are with the slab held still, so by the reduced mass the stretch of a bond to one of its atoms is too low, by up to about half where that atom is much the lighter. The layer is held still too, so the stretch of a heavy atom's bond to one of its light atoms can be several times too low. The layer's copies are spectators, and whatever the equation names is added to them. Every structure has that same count, which stay whole on the slab but are arranged anew, and its energy is taken against the layer alone, as its own search arranged it, which needn't be the lowest way. What is added can squeeze the spectators into the rest of a small cell, which can cost more than on a wide face at this coverage. Only a metal atom that is added, bare or in a complex, may bond to spectators, and not if one of its ligands is their like. Any other bond to one counts as another species, and so as another step. Whether such a layer would form, or last at a process's temperature, isn't tested here. Each reactant and product is at its lowest found, in a cell of its own with the whole layer. But SiH2Cl2* was sought by landing the free molecule, so a lower form may lie behind a barrier. A path may pass through such a form, and the values still count from the given one.", "the_layer_alone_in_rev-vdW-DF2": {"copies_by_their_bonds": {"P to 1 Rh": 7}}, "search": "The learned potential PET-MAD began 18 scans and 40 guesses with the bonds half made, tried tops in 64 further arrangements of the spectators, and refined the lowest. DFT tried 2 of its lowest paths, and a lower one may exist. Moves between sites, of the spectators too, are taken to be faster than the step.", "known_errors": ["Against 15 barriers of small molecules on Ru, Rh, Ir and NiAl, derived from measurements (three are those of functionals that match molecular beams, one of them RPBE), the mean absolute error was 0.41 eV (46% of the mean size) in rev-vdW-DF2, 0.50 (55%) in r²SCAN+rVV10, 0.35 (39%) in optB88-vdW and 0.16 (18%) in RPBE. On average rev-vdW-DF2 put the 7 from the gas 0.56 eV (77%) too low, the 5 splittings on the surface 0.29 eV (31%) too low and the 3 recombinations 0.28 eV (22%) too high. In rev-vdW-DF2, 29 differences between them of over 0.2 eV (0.87 on average) were 58% off, and 86% had the right sign. So rev-vdW-DF2 missed our pass mark (0.2 eV and 25%, with differences under 50% off and 85% right in sign). RPBE met it. Trends between faces are barely tested. No measured case had a halogen, a precursor or a large ligand, or was on Mo or a silicide.", "That check is of clean faces. Among spectators only two values were checked, water's binding among O on Ru and CO's barrier to burning among O on Rh (with 0.44 of a layer, against the measured 0.5), and the mean absolute error was 0.18 eV (20% of the mean size) in rev-vdW-DF2, 0.33 (37%) in r²SCAN+rVV10, 0.18 (21%) in optB88-vdW and 0.27 (30%) in RPBE. These are too few for a pass.", "A lower arrangement may exist. A fragment that is no step's reactant has seldom had such a start.", "Of 161 random states and tops on covered faces, a search twice as long from another seed found one lower by over 0.1 eV for 29 (18%), by 1.12 eV at most, and only a higher one for 25. It found one for 1 of the 2 that had none.", "In 14 random cases with no spin in the narrower cells, VASP's r²SCAN+rVV10 gave the saddles' heights over their two ends within 0.008 eV of this program's on average (1.0% of their mean size), and 0.04 eV at worst."], "outcome": "The top is a saddle that was converged on DFT's forces, with a negative curvature along its mode. DFT relaxations from its two sides gave the structures before and after it. Those could stop at 0.05 eV/Å, so either may be a shelf and no true minimum.", "top_above_the_reactants_eV": {"covered": {"rev-vdW-DF2": 0.45, "r²SCAN+rVV10": 0.2, "optB88-vdW": 0.52, "RPBE": 1.49, "range": "1.29 eV, 194% of their mean size (0.32 eV without RPBE)"}, "clean": {"rev-vdW-DF2": -0.01, "r²SCAN+rVV10": -0.02, "optB88-vdW": 0.06, "RPBE": 0.04}}, "top_above_the_free_molecule_eV": {"covered": {"rev-vdW-DF2": 0.14, "r²SCAN+rVV10": -0.15, "optB88-vdW": 0.06, "RPBE": 1.64, "range": "1.79 eV, 360% of their mean size (0.29 eV without RPBE)", "signs": "differ"}, "clean": {"rev-vdW-DF2": -0.48, "r²SCAN+rVV10": -0.54, "optB88-vdW": -0.48, "RPBE": 0.26}}, "top_above_the_products_eV": {"covered": {"rev-vdW-DF2": 0.58, "r²SCAN+rVV10": 0.65, "optB88-vdW": 0.49, "RPBE": 0.2, "range": "0.45 eV, 94% of their mean size (0.16 eV without RPBE)"}, "clean": {"rev-vdW-DF2": 1.26, "r²SCAN+rVV10": 1.39, "optB88-vdW": 1.2, "RPBE": 1.07}}, "reaction_energy_eV": {"covered": {"rev-vdW-DF2": -0.13, "r²SCAN+rVV10": -0.45, "optB88-vdW": 0.03, "RPBE": 1.29, "range": "1.74 eV, 366% of their mean size (0.48 eV without RPBE)", "signs": "differ, but only by RPBE's"}, "clean": {"rev-vdW-DF2": -1.27, "r²SCAN+rVV10": -1.41, "optB88-vdW": -1.14, "RPBE": -1.03}}, "rise_of_the_top_from_the_clean_face_eV": {"rev-vdW-DF2": 0.62, "r²SCAN+rVV10": 0.39, "optB88-vdW": 0.54, "RPBE": 1.38, "range": "0.99 eV, 135% of their mean size (0.23 eV without RPBE)", "signs": "agree"}, "rates": {"about": "By transition-state theory, at kT/h over the highest in free energy of the top and the two sides, with no tunnelling, diffusion or count of equivalent paths. Where two fragments meet, a constant is per site, and is to be multiplied by both coverages. The adsorbate's atoms vibrate harmonically on a rigid slab, with imaginary modes and those under 50 cm⁻¹ raised to that, which understates the entropy of what is loosely bound. They leave out the layer's own vibrations and the entropy of its arrangements.", "°C": [200, 300, 400], "forward": {"rev-vdW-DF2_zero_point_change_to_the_top_eV": -0.02, "rev-vdW-DF2_prefactor_over_the_top_at_300_°C_per_s": "9.1e+10", "log10_rate_constant_per_s": {"rev-vdW-DF2": [6.4, 7.1, 7.7], "r²SCAN+rVV10": [9.1, 9.4, 9.6], "optB88-vdW": [5.6, 6.5, 7.2], "RPBE": [-4.7, -2.0, -0.1], "range": [13.8, 11.4, 9.7], "range_without_RPBE": [3.5, 2.9, 2.4]}}, "backward": {"rev-vdW-DF2_zero_point_change_to_the_top_eV": -0.02, "rev-vdW-DF2_prefactor_over_the_top_at_300_°C_per_s": "9.1e+12", "log10_rate_constant_per_s": {"rev-vdW-DF2": [7.0, 8.0, 8.8], "r²SCAN+rVV10": [6.2, 7.4, 8.2], "optB88-vdW": [7.9, 8.8, 9.4], "RPBE": [11.0, 11.4, 11.6], "range": [4.8, 4.0, 3.4], "range_without_RPBE": [1.7, 1.4, 1.2]}}, "from_the_gas": {"about": "Of an ideal gas that is trapped at every collision, and then either leaves or takes this step, on 15 sites a nm². It assumes a free way to where the path begins, which may be a ready hole in the layer, so the real chance may be orders of magnitude lower.", "collisions_per_site_and_s_at_10_Pa": [8000.0, 7300.0, 6700.0], "log10_chance_per_collision_if_the_way_in_is_free": {"rev-vdW-DF2": [-6.7, -6.3, -5.9], "r²SCAN+rVV10": [-3.6, -3.7, -3.8], "optB88-vdW": [-5.8, -5.6, -5.4], "RPBE": [-22.7, -19.5, -17.2], "range": [19.1, 15.8, 13.4], "range_without_RPBE": [3.1, 2.6, 2.1]}}}, "in_rev-vdW-DF2": {"apart": {"SiH2Cl2*": "it lies clear of the slab", "SiHCl2*": "Cl to 1 Si (×2); Si to 1 Rh", "H*": "H to 1 Si"}, "along_the_path": {"before": {"eV_against_the_top_on_the_structures_mesh": -0.46, "parting_Si2–H3_Å": 1.49, "bonded": "it lies clear of the slab"}, "top": {"eV_against_the_top_on_the_structures_mesh": 0.0, "parting_Si2–H3_Å": 1.63, "bonded": "Si to 1 Rh; H to 1 Rh"}, "after": {"eV_against_the_top_on_the_structures_mesh": -0.24, "parting_Si2–H3_Å": 2.37, "bonded": "Si to 1 Rh; H to 2 Rh"}}, "at_the_top": {"bonds_to_the_slab_Å": {"Si2–Rh(s)": [2.72], "H3–Rh(s)": [1.73]}, "own_bonds_Å": {"Cl1–Si2": 2.06, "Si2–H3": 1.63, "Si2–H4": 1.47, "Si2–Cl5": 2.07}, "bader_charge_e": 0.05, "bader_charges_e": {"Cl1": -0.72, "Si2": 2.57, "H3": -0.49, "H4": -0.62, "Cl5": -0.7}, "work_function_eV": {"the_layer_alone": 5.37, "with_it": 5.39}, "wavenumbers_cm-1": "53i 63 84 95 120 188 229 461 492 538 717 748 1207 1528 2257", "to_the_nearest_spectators_Å": ["H4–F(l) 2.27", "Cl1–F(l) 2.91", "Si2–F(l) 3.09"], "structure_Å": "Cl1 0.00 0.00 3.38; Si2 -0.08 -1.81 2.42; H3 0.90 -1.97 1.12; H4 -1.45 -2.33 2.53; Cl5 1.07 -3.08 3.58; Rh(s) 0.09 -1.28 -0.25; F(l) -3.65 -2.58 3.03; F(l) -1.88 2.02 2.46; F(l) 2.94 -1.12 2.48"}}, "notes": ["The two faces' tops are bound in unlike ways, so their difference includes a change of path.", "In RPBE the reactant lies above the free molecule at this structure, so barriers and rates from that state mean little there."], "doubts": ["Some of these results are doubtful; see the notes after them."], "notes_on_the_results": {"doubts": ["In rev-vdW-DF2 2 of 5 starts of SiH2Cl2* on the clean face didn't stay as they were. The lowest of those became SiHCl* + Cl* + H*, 1.36 eV below the given state, which may be short-lived.", "In rev-vdW-DF2 4 of 5 starts of SiHCl2* on the clean face didn't stay as they were. The lowest of those became SiHCl* + Cl*, 0.38 eV below the given state, which may be short-lived."]}, "run_times": ["a search for a fragment's layers with the learned potential PET-MAD (144 atoms): 4,945 s on 16 vCPUs (AMD EPYC).", "anneals by molecular dynamics, and relaxations with a learned potential, and not DFT (124 atoms): 67 s on one shared H100.", "relaxations with a learned potential, and not DFT (124 atoms): 1 s on one shared H100.", "rev-vdW-DF2 relaxation of a slab in our DFT code, 5 runs (124 atoms): 134 to 415 s each on 16 vCPUs (AMD EPYC, Intel Xeon).", "rev-vdW-DF2 single point on a slab in our DFT code, with a search for lower electronic states, 3 runs (124 to 129 atoms): 97 to 1,238 s each on 16 vCPUs (AMD EPYC, Intel Xeon).", "a search for a fragment's poses with the learned potential PET-MAD (101 atoms): 708 s on 16 vCPUs (AMD EPYC).", "a search for a step's saddles with the learned potential PET-MAD, 2 runs (101 to 129 atoms): 1,481 to 1,521 s each on 16 vCPUs (AMD EPYC, Intel Xeon).", "a search for a fragment's poses among spectators with the learned potential PET-MAD (129 atoms): 436 s on 16 vCPUs (AMD EPYC).", "rev-vdW-DF2 search for a saddle and its ends in our DFT code, with the learned potential PET-MAD choosing the steps (129 atoms): 1,058 s on 16 vCPUs (AMD EPYC).", "r²SCAN+rVV10 single point on a slab in our DFT code, with a search for lower electronic states, 2 runs (124 to 129 atoms): 180 to 194 s each on 16 vCPUs (AMD EPYC).", "optB88-vdW single point on a slab in our DFT code, with a search for lower electronic states, 2 runs (124 to 129 atoms): 50 to 60 s each on 16 vCPUs (AMD EPYC).", "RPBE single point on a slab in our DFT code, with a search for lower electronic states, 2 runs (124 to 129 atoms): 39 to 56 s each on 16 vCPUs (AMD EPYC, Intel Xeon).", "rev-vdW-DF2 force constants of an adsorbate by finite differences in our DFT code (129 atoms): 803 s on 16 vCPUs (AMD EPYC)."]}